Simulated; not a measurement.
{"formula": "Nb2ZnIn", "space_group": "P4/mmm", "property": "Bader charges", "method": {"name": "r²SCAN, with Bader's analysis of the density", "program": "our DFT code", "known_error": "In our tests on over 100 crystals, our DFT code's and VASP's mean charges of an element differed by 0.01 e in the median, and by about 0.3 e at most, in perchlorates, where our DFT code's match a calculation with all the electrons."}, "notes": ["A Bader charge is not an oxidation state: in a salt it's usually smaller, and in an alloy it also counts how the atoms share the space.", "Our own script averages the atoms' charges, and gives any maximum of the density on a bond between two like atoms of a non-metal or metalloid to those atoms.", "Electrons between the atoms, as in an electride, count as an atom's unless the density has a maximum there."], "values": {"mean_charges_e": {"Nb": 0.47, "Zn": -0.47, "In": -0.47}, "mean_basin_volumes_Å3": {"Nb": 17.2, "Zn": 16.2, "In": 20.2}}, "structure": {"cell": {"a": 3.998, "c": 4.425}, "sites": [["Nb", "2e", 0, 0.5, 0.5], ["Zn", "1a", 0, 0, 0], ["In", "1c", 0.5, 0.5, 0]], "relaxed_in": "r²SCAN", "starting_structure": "a calculated one from the Alexandria database"}, "ground_state": {"method": "r²SCAN", "program": "our DFT code", "energy_above_hull_meV_per_atom": 51, "magnetic_order": "none"}, "run_times": {"this_property": ["Our DFT code, r²SCAN single point with Bader charges (4 atoms, 2,880 k-points): 11 s on 4 vCPUs (AMD EPYC)."]}}